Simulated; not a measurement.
{"material": "amorphous SiO₂/largely crystalline HfO₂ with an oxide layer of 75% Nd and 25% Sr", "family": "dipole layers between amorphous silica and largely crystalline hafnia", "design": {"dopant": "Nd", "codopant": "Sr", "share": 25}, "added_cations_1e14_per_cm2": {"Nd": 5.44, "Sr": 1.81}, "method": "Learned potentials made this structure. NEP89 quenched the two films, and PET-MAD relaxed them, and then, with every mass set to 25 u, melted the middle of the stack at 5000 K, held it at 3200 K for 4.5 ps, cooled it to 1400 K in 9 ps and then to 100 K, and relaxed it. r²SCAN in our DFT code at 500 eV (PAW, Γ point, dipole correction) then relaxed it for up to 12 steps, towards 0.12 eV/Å. Atoms tagged 0 stayed where the potentials put them, and those tagged 2 moved as one body. The undoped stacks' and crystalline oxides' values were calculated beforehand in our DFT code, with the same PAW files. A threshold shift is the vacuum step of a blank, which is the same stack with a layer of HfO₂, less this stack's. The learned potential is poor for open 4f shells, so it melted La in place of Nd, and only the DFT relaxation tells the two apart. There Nd is trivalent, with its 4f electrons held in the core, so their levels are left out of the gap.", "check_against_measurements": "This method missed its check: for six elements, differences between mean shifts were 0.32 V off, where 0.25 was allowed and predicting no change gives 0.44. That supports a large change's direction, and not its size. The other quantities are unchecked. No measured shift was compared for Nd. Measured with Sr alone, in other stacks: the most negative of five caps of unknown dose (Kirsch et al., Applied Physics Letters, 2008), whose shifts were 0.25 to 0.6 V in size (Sivasubramani et al., VLSI Symposium 2007).", "limits": "There is no silicon channel, gate metal or fixed charge, and the layer was put at the interface by hand. The potentials have no explicit long-range electrostatics. PET-MAD's energies favour large dipoles more than r²SCAN's do, so it probably exaggerates differences between layers. The slab's free faces can set its gap. The melt's height is fixed by an assumed volume for each oxide, which the added thickness mostly repeats.", "note": "This is one small glass. Its step scatters from glass to glass by 0.6 to 1.2 V, depending on the layer, so only the mean of many is a prediction. A state's shares are as our DFT code divides it among the atoms, and another division would give other shares.", "caution": "Some of these results are doubtful; see the notes after them.", "zero_of_the_shifts": "The blank only adds HfO₂ to HfO₂, which should shift nothing, yet its vacuum step lies 0.26 ± 0.05 V from that of the stack with no layer, for an unknown cause. So the zero of these shifts is unsure by about that much, and those from the blank were mostly more negative than the measured ones.", "threshold_shift_of_all_cells_V": {"mean": -0.916, "standard_error": 0.079, "cells": 127, "mean_from_the_stack_with_no_layer": -0.652}, "r2SCAN": {"vacuum_step_hafnia_less_silica_eV": -0.985, "slab_gap_eV": 4.38, "highest_filled_state_shares": {"O": 0.95, "Si": 0.0, "Hf": 0.04, "Nd": 0.0, "Sr": 0.0}, "lowest_empty_state_shares": {"O": 0.59, "Si": 0.05, "Hf": 0.12, "Nd": 0.22, "Sr": 0.01}, "threshold_shift_V": 0.069, "largest_force_left_eV_per_angstrom": 0.053, "dopants": {"Nd": {"effective_coordination_number": 5.42, "oxygen_bond_angstrom": 2.392, "share_of_its_oxygens_on_Si": 0.58, "share_of_its_oxygens_on_Hf": 0.42}, "Sr": {"effective_coordination_number": 6.09, "oxygen_bond_angstrom": 2.532, "share_of_its_oxygens_on_Si": 0.54, "share_of_its_oxygens_on_Hf": 0.54}}, "Si_O_Si_bridges": 41, "oxygens_on_one_Si": 14, "O_O_bonds": 0}, "structure_from_the_learned_potentials": {"cell_angstrom": [10.5, 10.5, 30.0], "elements": "O O O O O O O O O O Si O O Si O Si O Si Si Si O O Si O Si Si O O O O O O O O O Si Si Si Si O O O O Si Si Si Si O O O O O O Si O Si Si Si O Si Si O O O Si O O O O O O O O O Hf O O Hf O O O O Hf Hf O Hf Hf O O O O O O O Hf Hf Hf O O O Hf O O O O Hf O O O O O Hf Hf O O O O Hf O O O Hf Hf O O Hf Hf O O O Hf O Hf O O Hf Hf O Hf O Hf O O O Nd Nd Nd Nd O O O Nd Sr O Sr O O O O O O O Nd", "tags": "1111110101100110011011001100011111101000000011001010110101000101010000002122121222221111211211111221122111122212122222112121221122222111112122111111111111111111111", "positions_angstrom": [[10.433, 3.945, 13.416], [3.881, 5.612, 15.195], [8.824, 9.548, 10.783], [10.287, 9.337, 12.969], [2.126, 3.369, 11.756], [0.324, 4.725, 10.67], [4.453, 9.65, 7.059], [8.095, 7.999, 13.146], [8.537, 1.467, 6.611], [9.195, 6.405, 11.486], [5.49, 5.416, 15.183], [7.376, 3.233, 5.298], [0.946, 4.693, 7.299], [6.21, 2.603, 14.439], [5.889, 0.179, 10.947], [6.876, 3.673, 9.221], [5.668, 2.308, 6.823], [6.367, 0.359, 12.503], [1.816, 4.17, 10.317], [7.638, 4.477, 6.339], [7.849, 4.449, 10.304], [6.951, 2.114, 9.686], [7.037, 1.801, 6.083], [3.736, 7.984, 9.118], [0.93, 10.403, 12.411], [10.045, 10.133, 9.833], [4.227, 7.091, 6.712], [0.634, 2.072, 6.891], [2.06, 8.692, 7.193], [1.925, 7.154, 14.508], [6.05, 6.83, 14.473], [3.0, 5.284, 9.862], [6.176, 1.946, 12.907], [0.763, 0.029, 10.807], [7.612, 2.461, 15.203], [10.15, 5.696, 7.323], [2.356, 6.084, 15.699], [1.544, 3.213, 7.629], [5.978, 0.838, 9.47], [6.539, 0.26, 5.706], [0.088, 8.867, 9.025], [5.784, 6.479, 8.688], [7.687, 3.846, 7.837], [4.573, 2.698, 7.948], [7.588, 7.482, 14.657], [4.311, 6.573, 9.78], [0.469, 8.68, 7.443], [9.09, 5.178, 6.198], [4.563, 6.878, 11.329], [5.279, 3.87, 8.863], [8.601, 6.241, 15.019], [10.352, 9.984, 6.667], [6.301, 5.189, 16.548], [8.76, 9.276, 12.389], [9.738, 0.863, 8.798], [1.117, 2.946, 13.068], [5.798, 6.813, 7.081], [9.284, 5.322, 10.336], [4.536, 1.378, 8.904], [9.944, 0.983, 7.197], [3.575, 8.362, 7.529], [7.609, 8.706, 15.663], [6.461, 5.6, 6.252], [0.554, 1.415, 12.869], [6.073, 9.755, 6.922], [5.312, 9.975, 13.3], [9.519, 5.755, 8.816], [6.605, 8.215, 6.77], [3.15, 3.108, 7.288], [6.627, 10.364, 8.338], [1.504, 2.949, 9.216], [10.481, 7.232, 6.926], [4.668, 1.434, 22.885], [2.835, 8.043, 20.781], [1.166, 8.155, 24.275], [1.164, 9.409, 22.692], [9.941, 0.122, 21.013], [6.415, 5.57, 23.174], [2.546, 6.878, 17.081], [1.168, 6.683, 22.887], [6.414, 4.196, 24.645], [8.162, 9.411, 22.692], [9.916, 5.572, 23.175], [4.668, 2.903, 24.276], [9.954, 8.061, 20.956], [1.204, 4.006, 20.537], [9.968, 1.439, 19.312], [9.92, 5.389, 21.058], [8.165, 6.686, 22.884], [9.959, 2.879, 20.701], [2.882, 2.853, 20.856], [1.169, 4.158, 22.695], [6.42, 4.975, 20.907], [6.44, 0.157, 20.956], [2.856, 6.643, 19.185], [1.151, 9.241, 20.602], [2.983, 1.399, 19.437], [2.918, 1.756, 24.702], [2.915, 4.197, 24.653], [1.168, 0.116, 19.043], [8.278, 4.156, 20.551], [9.911, 1.757, 24.702], [2.918, 7.007, 24.702], [7.728, 2.641, 19.425], [1.104, 5.379, 19.057], [4.644, 0.419, 16.579], [1.311, 2.616, 18.927], [6.415, 9.447, 24.65], [8.166, 1.439, 22.876], [4.666, 6.686, 22.883], [2.931, 0.084, 20.998], [9.913, 0.321, 23.175], [4.526, 4.132, 20.539], [6.414, 7.004, 24.701], [9.916, 7.007, 24.701], [4.672, 9.41, 22.69], [4.663, 4.158, 22.694], [2.915, 0.321, 23.175], [1.043, 7.979, 18.903], [8.375, 0.1, 18.948], [1.165, 1.434, 22.892], [4.642, 9.08, 20.47], [4.667, 8.155, 24.274], [2.984, 1.24, 17.279], [2.916, 9.448, 24.643], [8.166, 2.905, 24.271], [6.457, 1.14, 19.206], [4.369, 7.934, 18.825], [8.166, 4.163, 22.689], [6.42, 1.754, 24.699], [8.165, 8.155, 24.276], [9.914, 4.198, 24.646], [6.418, 0.318, 23.174], [2.862, 5.377, 21.037], [7.9, 0.053, 12.923], [9.994, 6.71, 19.44], [8.208, 9.149, 20.487], [6.43, 8.15, 20.599], [1.166, 2.907, 24.279], [9.578, 2.295, 17.391], [2.917, 5.569, 23.179], [9.911, 9.448, 24.647], [8.504, 7.899, 18.868], [8.601, 5.197, 18.79], [3.972, 8.089, 13.34], [1.758, 9.226, 16.878], [1.277, 2.601, 16.416], [10.343, 6.2, 13.416], [0.34, 0.214, 16.032], [6.497, 0.746, 17.22], [4.898, 2.47, 19.416], [8.464, 4.267, 16.594], [6.367, 6.636, 18.631], [5.807, 4.158, 14.195], [3.674, 1.479, 12.907], [4.965, 1.812, 15.142], [1.215, 4.952, 15.821], [2.191, 2.732, 14.253], [4.287, 5.222, 18.93], [3.832, 9.394, 15.723], [4.588, 0.003, 18.881], [2.387, 9.904, 12.826], [8.56, 0.292, 16.15]]}, "structure_after_r2SCAN": {"cell_angstrom": [10.5, 10.5, 30.0], "elements": "O O O O O O O O O O Si O O Si O Si O Si Si Si O O Si O Si Si O O O O O O O O O Si Si Si Si O O O O Si Si Si Si O O O O O O Si O Si Si Si O Si Si O O O Si O O O O O O O O O Hf O O Hf O O O O Hf Hf O Hf Hf O O O O O O O Hf Hf Hf O O O Hf O O O O Hf O O O O O Hf Hf O O O O Hf O O O Hf Hf O O Hf Hf O O O Hf O Hf O O Hf Hf O Hf O Hf O O O Nd Nd Nd Nd O O O Nd Sr O Sr O O O O O O O Nd", "tags": "1111110101100110011011001100011111101000000011001010110101000101010000002122121222221111211211111221122111122212122222112121221122222111112122111111111111111111111", "positions_angstrom": [[10.524, 4.042, 13.405], [3.911, 6.131, 14.843], [8.893, 9.699, 10.802], [10.422, 9.565, 12.94], [2.223, 3.528, 11.678], [0.328, 4.736, 10.622], [4.453, 9.65, 7.059], [8.261, 8.204, 13.109], [8.537, 1.467, 6.611], [9.193, 6.397, 11.499], [5.497, 5.774, 14.892], [7.376, 3.233, 5.298], [0.946, 4.693, 7.299], [6.26, 3.002, 14.123], [5.951, 0.196, 10.952], [6.876, 3.673, 9.221], [5.668, 2.308, 6.823], [6.474, 0.563, 12.473], [1.829, 4.246, 10.245], [7.638, 4.477, 6.339], [7.847, 4.449, 10.298], [6.954, 2.113, 9.659], [7.037, 1.801, 6.083], [3.736, 7.984, 9.118], [1.062, 10.566, 12.292], [10.114, 10.165, 9.817], [4.227, 7.091, 6.712], [0.634, 2.072, 6.891], [2.06, 8.692, 7.193], [1.894, 7.454, 14.079], [6.134, 7.208, 14.315], [3.015, 5.344, 9.787], [6.292, 2.198, 12.658], [0.911, 0.03, 10.686], [7.638, 2.858, 14.919], [10.15, 5.696, 7.323], [2.367, 6.539, 15.369], [1.544, 3.213, 7.629], [5.978, 0.838, 9.47], [6.539, 0.26, 5.706], [0.088, 8.867, 9.025], [5.784, 6.479, 8.688], [7.687, 3.846, 7.837], [4.573, 2.698, 7.948], [7.684, 7.773, 14.601], [4.326, 6.601, 9.788], [0.469, 8.68, 7.443], [9.09, 5.178, 6.198], [4.563, 6.959, 11.326], [5.279, 3.87, 8.863], [8.625, 6.489, 15.017], [10.352, 9.984, 6.667], [6.144, 5.485, 16.318], [8.891, 9.507, 12.406], [9.738, 0.863, 8.798], [1.19, 3.072, 12.938], [5.798, 6.813, 7.081], [9.279, 5.328, 10.342], [4.536, 1.378, 8.904], [9.944, 0.983, 7.197], [3.575, 8.362, 7.529], [7.71, 9.006, 15.596], [6.461, 5.6, 6.252], [0.611, 1.589, 12.598], [6.073, 9.755, 6.922], [5.433, 10.254, 13.351], [9.519, 5.755, 8.816], [6.605, 8.215, 6.77], [3.15, 3.108, 7.288], [6.627, 10.364, 8.338], [1.504, 2.949, 9.216], [10.481, 7.232, 6.926], [4.641, 2.13, 22.498], [2.811, 8.697, 20.431], [1.139, 8.851, 23.888], [1.136, 10.105, 22.304], [9.944, 0.785, 20.646], [6.387, 6.266, 22.787], [2.47, 7.45, 16.685], [1.141, 7.379, 22.5], [6.387, 4.892, 24.258], [8.135, 10.107, 22.305], [9.888, 6.268, 22.787], [4.64, 3.599, 23.889], [9.929, 8.726, 20.597], [1.156, 4.669, 20.155], [10.022, 2.031, 18.945], [9.867, 6.059, 20.676], [8.138, 7.382, 22.497], [9.876, 3.548, 20.243], [2.849, 3.542, 20.471], [1.141, 4.853, 22.308], [6.383, 5.664, 20.55], [6.448, 0.877, 20.585], [2.826, 7.289, 18.815], [1.136, 9.881, 20.245], [2.989, 2.077, 19.067], [2.89, 2.452, 24.315], [2.888, 4.892, 24.266], [1.17, 0.738, 18.672], [8.218, 4.846, 20.149], [9.884, 2.453, 24.315], [2.89, 7.703, 24.315], [7.569, 3.483, 18.825], [1.059, 6.046, 18.707], [4.615, 0.92, 16.26], [1.298, 3.26, 18.542], [6.388, 10.143, 24.263], [8.139, 2.135, 22.489], [4.638, 7.381, 22.496], [2.908, 0.764, 20.621], [9.886, 1.017, 22.788], [4.506, 4.824, 20.146], [6.387, 7.7, 24.314], [9.888, 7.703, 24.313], [4.644, 10.106, 22.302], [4.635, 4.854, 22.306], [2.888, 1.017, 22.787], [1.026, 8.63, 18.537], [8.349, 0.811, 18.628], [1.137, 2.13, 22.504], [4.588, 9.756, 20.091], [4.64, 8.851, 23.887], [2.933, 1.744, 16.916], [2.889, 10.144, 24.256], [8.138, 3.601, 23.884], [6.434, 1.824, 18.815], [4.27, 8.656, 18.412], [8.138, 4.859, 22.302], [6.393, 2.45, 24.312], [8.137, 8.851, 23.888], [9.887, 4.894, 24.259], [6.391, 1.014, 22.787], [2.832, 6.052, 20.642], [8.013, 0.283, 12.94], [9.949, 7.395, 19.069], [8.173, 9.839, 20.125], [6.382, 8.854, 20.163], [1.138, 3.602, 23.892], [9.56, 2.728, 17.035], [2.889, 6.264, 22.792], [9.883, 10.144, 24.26], [8.485, 8.627, 18.513], [8.544, 5.935, 18.444], [4.034, 8.36, 13.221], [1.776, 9.839, 16.623], [1.194, 3.03, 16.076], [10.349, 6.288, 13.417], [0.276, 0.67, 15.72], [6.482, 1.244, 16.888], [4.856, 3.148, 19.04], [8.228, 4.569, 16.565], [6.338, 7.429, 18.089], [5.846, 4.56, 13.854], [3.787, 1.72, 12.627], [4.982, 2.276, 14.818], [1.323, 5.33, 15.511], [2.28, 2.792, 14.086], [4.294, 5.935, 18.553], [3.803, 9.853, 15.502], [4.59, 0.689, 18.543], [2.542, 10.139, 12.69], [8.525, 0.733, 15.854]]}, "notes_on_the_results": {"known_limit": "Where our DFT code holds a lanthanide's 4f shell in the core, it uses pslibrary's PAW files with an added f projector. That projector was set by agreement with VASP, so a repeat in VASP isn't wholly independent. "}, "run_times": ["melt and quench of 2 cells with the learned potential PET-MAD, 64 runs (163 atoms): 2,033 to 6,012 s each on 4 vCPUs (AMD EPYC, Intel Xeon).", "r²SCAN relaxation in our DFT code, 127 runs (163 atoms): 137 to 803 s each on 16 vCPUs (AMD EPYC, Intel Xeon).", "HSE06 single point in our DFT code, 4 runs (163 atoms): 498 to 912 s each on 16 vCPUs (AMD EPYC, Intel Xeon)."]}